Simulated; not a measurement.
{"formula": "ZrCuIn", "space_group": "F-43m", "property": "optical response and colour of a metal", "method": {"name": "r²SCAN", "program": "dft", "known_error": "In our tests on 21 metals, its reflectance near 633 nm missed the measured one by 4 percentage points in the median, but by 19 to 28 in copper, TiN and AuAl₂, and in an earlier test by 38 in VN."}, "notes": ["The spectrum is that of independent particles, without local fields or spin–orbit coupling. The free electrons' damping isn't calculated, but taken as 0.1 eV. The transitions between bands are smeared by 0.1 eV, and their lifetimes, which would smooth peaks and dips, are left out.", "A reflectance is a flat surface's at normal incidence, and the colour is that of its mirror reflection in daylight. They and ε are means over polarisations. The film is free-standing and has that mean ε, and the sunlight is AM1.5G. The sphere is far smaller than the wavelength, and a value for a range is a mean over photon energy. The dip is the lowest clear local minimum from 390 to 750 nm, and its place is only rough.", "r²SCAN puts the filled d bands of Cu too high, so any transitions from them begin too low, in a true metal by some tenths of an eV."], "caution": "Some of these results are doubtful; see the notes after them.", "structure": {"cell": {"a": 6.201}, "sites": [["Zr", "4a", 0, 0, 0], ["Cu", "4c", 0.25, 0.25, 0.25], ["In", "4b", 0.5, 0.5, 0.5]], "relaxed_in": "r²SCAN", "starting_structure": "a calculated one from the Alexandria database"}, "values": {"unscreened_plasma_energy_of_free_electrons_eV": null, "lowest_plasmon_eV": null, "interband_onset_eV": null, "reflectance_percent": {"450 nm": 48, "550 nm": 51, "633 nm": 47, "650 nm": 47}, "permittivity_at_633_nm": {"ε1": 11, "ε2": 18}, "dip_in_reflectance": {"wavelength_nm": 410, "reflectance_percent": 43}, "interband_ε2": {"0.5 eV": 23, "0.75 eV": 22, "1 eV": 22, "1.25 eV": 28, "1.5 eV": 22, "2 eV": 18, "3 eV": 14, "5 eV": 5.7}, "colour_CIELAB": {"L*": 76, "a*": -4, "b*": 3, "C*": 5}, "sunlight_absorbed_by_an_opaque_piece_percent": 50, "daylight_through_a_10_nm_film_percent": 22, "absorption_of_a_small_sphere_in_water_um2_per_um3": {"400 to 700 nm": 11, "700 to 1350 nm": 4.1}, "mean_interband_ε2_from_800_to_2500_nm": 23}, "ground_state": {"method": "r²SCAN", "program": "dft", "energy_above_hull_meV_per_atom": 6, "magnetic_order": "none"}, "notes_on_the_results": {"notes": ["In this method it is a semimetal, whose few free carriers depend on how the Fermi level is smeared. Their plasma energy comes out about 0.7 eV, which is too rough to count as a value, and the plasmon gets none either.", "Up to 8 eV, the mean ε₂ of the transitions between bands has local peaks of 28 at 1.3 eV, 22 at 2.2 eV, 21 at 3.3 eV and 13 at 5.5 eV. It is already over 1 at 0.3 eV, the lowest energy that is looked at, so no onset is given.", "Between 0.5 and 5 eV, a small sphere of it in water absorbs with its most prominent peak at 4.72 eV, where its cross-section for each volume is 70 μm² per μm³ and ε is −1.1 + 6.3i. The sphere's plasmon needs ε₁ near −3.5 and a small ε₂.", "The remaining notes are on the crystal's structure and ground state.", "Learned potentials relaxed some other structures of this formula and put them higher, and DFT didn't calculate them, so one may still be lower.", "The ground state's bands, in r²SCAN, touch or overlap only slightly, and that functional can close a real gap."]}, "run_times": {"this_property": ["r²SCAN single point with independent-particle optics (3 atoms, 1,024 k-points, 46 bands, k·p interpolation between the k-points): 18 s on 4 vCPUs (AMD EPYC)."]}}